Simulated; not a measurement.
{"formula": "Rb2CaH2F2", "space_group": "I4/mmm", "property": "orbital make-up of the electronic states", "method": {"name": "r²SCAN, with Löwdin's projections of the states", "program": "our DFT code", "known_error": "In our tests on 61 crystals, our DFT code and VASP agreed within 0.05 eV on a centre and 1 point on a share nine times in ten, but another choice of orbitals often changes a share by 10 to 60% of itself, and typically moves a centre by 0.1 eV, or by 0.3 for an early metal's d and 0.7 for a metal's p."}, "notes": ["Our DFT code projects the states on free atoms' orbitals, made orthogonal by Löwdin's method, and our own script averages over energy, so counts and shares are approximate.", "A shell's centre is the mean energy of the middle 80% of its filled states, over all its element's atoms, and its marks are the means around their 10% and 90% points. Its count includes its share of the bonds, so a formally empty shell has one too.", "What a shell has below the lowest energy that is counted, as in the 2s bands of N, O and F, is left out, so its count can be short.", "Energies are from the valence-band top, and states are counted down to −12 eV, or −17 for Rb 4p. A shell may have gaps between its marks, so its centre is a mean and needn't be a level. Weight in a distant band can pull a mark far out, and the centre too.", "The shares of the highest filled and the lowest empty state are means over any states that are degenerate with them. Those within 0.3 eV can differ, since a flatter band nearby can outweigh that state.", "The empty d shell of Ca is projected on for the shares, and not for the counts.", "The d shell of Ca is wide enough to take in part of the neighbours' states, so its weight in the filled states can be too high.", "These states are calculated without spin–orbit coupling, which would split Rb 4p.", "The remaining notes are on the crystal's structure and ground state.", "The gap in r²SCAN is typically 20 to 30% too narrow, by our tests."], "caution": "Some of these results are doubtful; see the notes after them.", "structure": {"cell": {"a": 4.395, "c": 14.26}, "sites": [["Rb", "4e", 0, 0, 0.349], ["Ca", "2a", 0, 0, 0], ["H", "4c", 0, 0.5, 0], ["F", "4e", 0, 0, 0.1571]], "relaxed_in": "r²SCAN", "starting_structure": "a calculated one, made by putting other elements into a structure from the Materials Project or the Crystallography Open Database and relaxing it with the learned potential PET-OMat"}, "values": {"filled_shells": {"Rb 4p": {"electrons_per_atom": 6.0, "centre_eV": -9.8, "lower_mark_eV": -10.0, "upper_mark_eV": -9.7}, "H 1s": {"electrons_per_atom": 1.6, "centre_eV": -0.5, "lower_mark_eV": -1.4, "upper_mark_eV": -0.1}, "F 2p": {"electrons_per_atom": 5.8, "centre_eV": -2.93, "lower_mark_eV": -3.3, "upper_mark_eV": -2.8}}, "shares_within_0.3_eV_of_the_valence_band_top_percent": {"H 1s": 80, "Ca 3d": 10, "F 2p": 3, "the rest": 8}, "shares_within_0.3_eV_of_the_conduction_band_bottom_percent": {"Ca 3d": 35, "F 2p": 1, "the rest": 64}, "shares_of_the_highest_filled_state_percent": {"H 1s": 93, "F 2p": 2, "the rest": 5}, "shares_of_the_lowest_empty_state_percent": {"F 2p": 1, "the rest": 99}}, "ground_state": {"method": "r²SCAN", "program": "our DFT code", "energy_above_hull_meV_per_atom": 34, "magnetic_order": "none"}, "notes_on_the_results": {"notes": ["The highest energy at which Rb 4p holds most of the states is −9.58 eV, and the next band begins 6.15 eV above that.", "The rest of the states lies in shells that aren't named, such as most elements' outer s, or in no orbital, as between the atoms. At the conduction-band bottom it is so large that the named shells are a poor description. Most metals' empty p shells aren't projected on, so their neighbours' counts and shares take in part of that weight."]}, "run_times": {"this_property": ["Our DFT code, r²SCAN single point with density of states, 2 runs (7 atoms, 6×6×6 k-mesh, 13×13×13 k-mesh for the density of states): 13 to 14 s each on 16 vCPUs (Intel Xeon).", "Of these, the runs added for the analysis of the shells (methods run: r²SCAN) used 3.7 vCPU-minutes.", "Of these, the runs added for the analysis of the band edges (methods run: r²SCAN) used 3.5 vCPU-minutes.", "A calculation may also rest on runs that weren't added for it."]}}